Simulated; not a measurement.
{"formula": "Sr2N2F", "space_group": "C2/c", "property": "Bader charges", "method": {"name": "r²SCAN, with Bader's analysis of the density", "program": "our DFT code", "known_error": "In our tests on over 100 crystals, our DFT code's and VASP's mean charges of an element differed by 0.01 e in the median, and by about 0.3 e at most, in perchlorates, where our DFT code's match a calculation with all the electrons."}, "notes": ["A Bader charge is not an oxidation state: in a salt it's usually smaller, and in an alloy it also counts how the atoms share the space.", "Our own script averages the atoms' charges, and gives any maximum of the density on a bond between two like atoms of a non-metal or metalloid to those atoms.", "Electrons between the atoms, as in an electride, count as an atom's unless the density has a maximum there."], "caution": "The crystal's structure or ground state is in some doubt; see the notes after the results.", "structure": {"cell": {"a": 13.336, "b": 4.326, "c": 6.515, "beta": 107.26}, "sites": [["Sr", "8f", 0.1382, 0.1759, 0.1104], ["N", "8f", 0.2212, 0.3675, 0.5162], ["F", "4e", 0, 0.9206, 0.25]], "relaxed_in": "r²SCAN", "starting_structure": "a calculated one from the Alexandria database"}, "values": {"mean_charges_e": {"Sr": 1.49, "N": -1.04, "F": -0.9}, "mean_basin_volumes_Å3": {"Sr": 18.9, "N": 16.7, "F": 18.6}}, "ground_state": {"method": "r²SCAN", "program": "our DFT code", "energy_above_hull_meV_per_atom": 76, "magnetic_order": "antiferromagnetic"}, "notes_on_the_results": {"notes": ["The remaining notes are on the crystal's structure and ground state.", "DFT often gives a metal weak moments that the real one lacks, so this one's may not be real.", "The ground state's bands, in r²SCAN, touch or overlap only slightly, and that functional can close a real gap."]}, "run_times": {"this_property": ["Our DFT code, r²SCAN single point with Bader charges (10 atoms, 576 k-points, spin-polarised): 57 s on 16 vCPUs (AMD EPYC)."]}}